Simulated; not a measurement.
{"formula": "AgCoO2", "space_group": "P6_3/mmc", "property": "point defect", "of": {"defect": "Dy on Ag's site", "site": ["Ag", "2c", "1/3", "2/3", 0.25]}, "method": {"name": "r²SCAN supercell at one k-point, searched from several starting structures in PBEsol, corrected for its size, and set against HSE06's band edges, with the 4f electrons of Dy held in the core, as many as Dy³⁺ has", "program": "VASP 6.6.1, with our DFT code for the band edges and the permittivity, and pydefect 0.10.1 for the correction", "known_error": "This sort of defect wasn't checked systematically, but donors' levels deeper than 0.1 eV were 0.4 eV from measured ones on average, and anion vacancies' 0.6 eV; any level at which the 4f shell of Dy gains or loses an electron is missing, and so is any charge that needs one; formation energies were 0.5 eV off for Schottky and Frenkel pairs, nearly all in halides, and a like calculation of neutral oxygen vacancies was 0.8 eV off."}, "notes": ["O₂ is taken as no richer than at 1000 K and 1 bar, and all else is at 0 K.", "Only the nearest neighbours are listed, so longer bonds may be left out. The host's Co may turn high-spin beside a defect, which wasn't sought, so lower states may have been missed. HSE06 may make the gap of a non-magnetic compound of Co far too wide, as it does pyrite's by over 1 eV, so levels may lie nearer one edge or both than is given. The edges' error also passes into the formation energies of charged states, and of those with a shallow or localised carrier.", "The remaining notes are on the crystal's structure and ground state.", "r²SCAN puts Cu's and Ag's filled d levels too high, so such a compound's gap is typically 0.8 to 1.5 eV too narrow, and can close."], "caution": "Some of these results are doubtful; see the notes after them.", "values": {"host_band_gap_eV": 2.76, "stable_charges": null, "transition_levels": null, "formation_energy_with_fermi_level_at_valence_band_top_eV": {"+1": null}, "formation_energy_with_fermi_level_in_mid_gap_eV": null, "growth_for_these_energies": {"favours_the_defect": "most", "chemical_potentials_from_elements_at_0_K_eV": {"Dy": -8.02, "Ag": 0.0}, "in_equilibrium_with": ["elemental Ag", "solid Co₃O₄ from the Materials Project", "solid DyCoO₃ from the Materials Project"]}, "unpaired_electrons_outside_4f_shells": {"+1": 1}}, "structure": {"cell": {"a": 2.859, "c": 24.565}, "sites": [["Ag", "2a", 0, 0, 0], ["Ag", "2c", "1/3", "2/3", 0.25], ["Co", "4f", "1/3", "2/3", 0.625], ["O", "4e", 0, 0, 0.0861], ["O", "4f", "1/3", "2/3", 0.1639]], "relaxed_in": "r²SCAN", "starting_structure": "a calculated one from the Materials Project"}, "ground_state": {"method": "r²SCAN", "program": "our DFT code", "energy_above_hull_meV_per_atom": 0, "magnetic_order": "none"}, "notes_on_the_results": {"notes": ["Charges from +2 to 0 were calculated, in a supercell of 144 atoms whose images lie 8.6 Å apart. There, at one mean-value k-point, away from Γ, VASP relaxed eight defect structures with PBEsol, and then, with r²SCAN, the best at each charge that the defect held. A relaxation stops, often at its first step in the second functional, once it is predicted to gain under 4 meV more in the first or 8 meV in the second, and that gain is counted. One that runs out of steps may have up to 50 meV left. The size correction (after Kumagai and Oba) uses a static permittivity of 11.2 to 13.1 by axis. Of two sites it is on the one that is lowest at a charge of +2, by 0.01 eV in PBEsol. Its other charges were started only there, and on another site its levels may differ.", "Aligned by the mean electrostatic potential, HSE06's valence-band top lies 1.18 eV below r²SCAN's, and its conduction-band bottom 0.53 eV above r²SCAN's, whose gap is 1.04 eV with the supercell's settings. Unless it is said below, a deep level stays put while those edges move, so its depth changes by that edge's shift.", "At a charge of +1 and 0 the electron has a wide orbital made of the band's own states, so that electron's energy is counted from the conduction-band bottom, and moves with it from r²SCAN to HSE06. It isn't clear whether one of its orbitals shifts with a band edge from r²SCAN to HSE06, which leaves its donor level, its acceptor level and its formation energy unsettled.", "At a charge of +1, with one unpaired electron and 35% of the atoms' spin on one Dy and two Co, it has 2 O at 2.13 Å, where Ag had 2 O at 2.12 Å, and lies 0.3 Å off the site. At a charge of 0, it has 2 O at 2.14 Å, where Ag had 2 O at 2.12 Å.", "The 4f electrons of Dy are held in the core, so any band edge, level or trapping that they would bring is left out. This method has missed carriers that trap themselves on low-spin Co in its oxides, so it may miss one on Co here, and a level near a band edge may in truth be deeper. No run was made at a negative charge, since the search stops where PBEsol shows no level of the defect's own for more electrons, so such a state isn't ruled out. Not every starting structure settled in the search for a distortion that traps an electron at a charge of +2, so a lower state at a charge of +1 may have been missed.", "These further numbers aren't settled. A state at a charge of +2 isn't counted, since a carrier is too loosely held for this method to be trusted on its energy. If it is counted, then by r²SCAN's own states, at +2, +1 and 0, (+2/+1) lies 0.06 eV above the valence-band top. A carrier in a wide orbital is counted from its band edge there, and moves with it from r²SCAN to HSE06. The energy of so spread an electron depends on the cell. At its one k-point, the perfect crystal's lowest empty level lies 0.27 eV above the conduction-band bottom. The energy of so spread a hole depends on the cell. At its one k-point, the perfect crystal's highest filled level lies 0.04 eV below the valence-band top.", "At a charge of +1 no state was found that holds the electron tightly, but it may well trap itself on Co, so that charge's energy and levels aren't settled. At a charge of 0 no state was found that holds the electron tightly, but it may well trap itself on Co, so that charge's energy and levels aren't settled. Whether a charge more negative than +1 is stable isn't known, since that turns on an energy that this method can't give.", "These numbers aren't settled, and are only for information. The charges that came out stable are +1 and 0. With the Fermi level at the valence-band top, the formation energy came out at 4.74 eV at a charge of +1 and 7.44 eV at 0. Counted from the valence-band top, the runs put the level (+1/0) at 2.69 eV. In mid-gap the formation energy came out at 6.12 eV."]}, "run_times": {"this_property": ["Our DFT code, r²SCAN single point (16 atoms, 64 k-points): 5 s on 4 vCPUs (AMD EPYC).", "Our DFT code, HSE06 single point with band energies (16 atoms, 200 k-points, bands at 4 k-points): 2.2 min on 16 vCPUs (Intel Xeon).", "Our DFT code, r²SCAN single point with band energies (16 atoms, 200 k-points, bands at 4 k-points): 9 s on 4 vCPUs (AMD EPYC).", "Our DFT code, r²SCAN DFPT Γ-point phonons, permittivity and Born charges with their ground state (16 atoms, 242 k-points, further k-points of its own for the field's response): 3.3 min on 16 vCPUs (Intel Xeon).", "pydefect, finite-size charge corrections, 7 runs: 2 to 4 s each on 4 vCPUs, summing to 16 s.", "Its runs, timed or not, include those on the perfect crystal, and any on an element, but not those behind its hull of competing phases."]}}